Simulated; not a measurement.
{"material": "amorphous SiO₂/largely crystalline HfO₂ with an oxide layer of 75% Th and 25% Al", "family": "dipole layers between amorphous silica and largely crystalline hafnia", "design": {"dopant": "Th", "codopant": "Al", "share": 25}, "added_cations_1e14_per_cm2": {"Al": 1.81, "Th": 5.44}, "method": "Learned potentials made this structure. NEP89 quenched the two films, and PET-MAD relaxed them, and then, with every mass set to 25 u, melted the middle of the stack at 5000 K, held it at 3200 K for 4.5 ps, cooled it to 1400 K in 9 ps and then to 100 K, and relaxed it. r²SCAN at 500 eV (PAW, Γ point, dipole correction) then relaxed it for up to 12 steps, towards 0.12 eV/Å. Atoms tagged 0 stayed where the potentials put them, and those tagged 2 moved as one body. The undoped stacks' and crystalline oxides' values were calculated beforehand in the DFT code, with the same PAW files. A threshold shift is the vacuum step of a blank, which is the same stack with a layer of HfO₂, less this stack's.", "check_against_measurements": "This method missed its check: for six elements, differences between mean shifts were 0.32 V off, where 0.25 was allowed and predicting no change gives 0.44. That supports a large change's direction, and not its size. The other quantities are unchecked. Measured with Al alone, in other stacks: +40 mV for each 10¹⁴/cm² (Suarez-Segovia et al., IEEE Electron Device Letters), and +0.12 V for 0.56 nm of its oxide (Zheng et al., IEEE Transactions on Electron Devices, 2022). No measured shift was compared for Th.", "limits": "There is no silicon channel, gate metal or fixed charge, and the layer was put at the interface by hand. The potentials have no explicit long-range electrostatics. PET-MAD's energies favour large dipoles more than r²SCAN's do, so it probably exaggerates differences between layers. The slab's free faces can set its gap. The melt's height is fixed by an assumed volume for each oxide, which the added thickness mostly repeats.", "note": "This is one small glass. Its step scatters from glass to glass by 0.6 to 1.2 V, depending on the layer, so only the mean of many is a prediction. A state's shares are as the DFT code divides it among the atoms, and another division would give other shares.", "zero_of_the_shifts": "The blank only adds HfO₂ to HfO₂, which should shift nothing, yet its vacuum step lies 0.26 ± 0.05 V from that of the stack with no layer, for an unknown cause. So the zero of these shifts is unsure by about that much, and those from the blank were mostly more negative than the measured ones. This layer's mean shift is negative from the blank and positive from the stack with no layer, so the calculation doesn't show which way it moves a threshold.", "threshold_shift_of_all_cells_V": {"mean": -0.252, "standard_error": 0.064, "cells": 127, "mean_from_the_stack_with_no_layer": 0.019}, "r2SCAN": {"vacuum_step_hafnia_less_silica_eV": -1.78, "slab_gap_eV": 4.07, "highest_filled_state_shares": {"Si": 0.0, "O": 0.94, "Hf": 0.03, "Th": 0.02, "Al": 0.0}, "lowest_empty_state_shares": {"Si": 0.0, "O": 0.4, "Hf": 0.58, "Th": 0.02, "Al": 0.0}, "threshold_shift_V": 0.514, "largest_force_left_eV_per_angstrom": 0.405, "dopants": {"Al": {"effective_coordination_number": 4.32, "oxygen_bond_angstrom": 1.794, "share_of_its_oxygens_on_Si": 0.44, "share_of_its_oxygens_on_Hf": 0.56}, "Th": {"effective_coordination_number": 5.81, "oxygen_bond_angstrom": 2.338, "share_of_its_oxygens_on_Si": 0.31, "share_of_its_oxygens_on_Hf": 0.66}}, "Si_O_Si_bridges": 43, "oxygens_on_one_Si": 11, "O_O_bonds": 0}, "structure_from_the_learned_potentials": {"cell_angstrom": [10.5, 10.5, 29.0], "elements": "Si O Si O O O O O O Si O O Si O O O Si O O O Si O O O Si O O O O O Si O Si Si Si Si Si Si O O O O O Si Si O O O Si O O Si O Si Si O O Si O Si O O O O Si O O O O O Si O O O O Hf O O O O Hf O O Hf O Hf Hf O O O O O Hf O Hf O Hf O Hf Hf Hf O Hf O Hf O Hf O Hf O O Hf O O Hf O Hf O O O O O O Hf Hf Hf Hf O O O O Hf O O O O O O O O O Hf O O O O O O O O O O Th O Th Th Th O O O Al O O Th Al O Th", "tags": "11010110011110111000000011111010111100011100100100101001100110111001000112222112122212121111211211121212221122211211221112111221122222221111221211111111111111111111111", "positions_angstrom": [[0.698, 3.208, 15.426], [8.364, 0.223, 11.936], [9.562, 9.841, 6.359], [9.622, 5.102, 12.126], [8.583, 8.67, 5.75], [10.425, 0.834, 10.122], [1.641, 1.274, 12.032], [3.155, 3.699, 7.914], [9.185, 4.072, 5.654], [3.323, 5.26, 11.349], [1.572, 8.691, 9.888], [6.694, 0.606, 13.541], [7.798, 8.088, 9.559], [2.905, 9.26, 7.646], [4.159, 9.037, 10.006], [5.912, 3.523, 9.794], [2.821, 9.53, 9.248], [1.441, 1.63, 7.349], [7.373, 2.01, 5.833], [2.531, 6.176, 7.364], [7.741, 3.559, 6.285], [5.068, 5.57, 7.643], [2.299, 7.861, 5.423], [6.284, 1.317, 8.105], [1.422, 1.414, 10.448], [1.416, 2.848, 9.671], [8.852, 9.303, 9.701], [6.48, 5.442, 14.818], [7.696, 1.71, 16.468], [8.574, 0.166, 7.375], [5.337, 9.279, 11.088], [7.752, 3.458, 7.94], [6.974, 1.203, 11.783], [6.942, 2.515, 9.034], [5.997, 3.923, 11.376], [9.468, 10.274, 10.811], [7.122, 0.737, 6.848], [2.515, 6.272, 5.746], [0.587, 4.054, 7.369], [2.57, 0.569, 9.648], [6.5, 2.696, 12.322], [3.472, 5.598, 9.766], [2.121, 0.061, 5.445], [1.067, 1.28, 5.78], [8.347, 6.075, 11.66], [4.037, 5.784, 5.269], [10.129, 0.573, 5.446], [10.355, 9.368, 11.879], [3.575, 5.255, 8.198], [0.416, 9.106, 6.87], [7.017, 5.156, 11.63], [7.108, 8.424, 6.449], [8.276, 7.12, 12.925], [5.492, 5.781, 6.083], [1.964, 9.177, 6.32], [6.572, 8.374, 10.558], [1.466, 4.306, 16.368], [1.657, 3.068, 8.086], [7.347, 8.009, 8.009], [0.709, 5.528, 12.34], [8.506, 6.754, 10.188], [6.373, 9.893, 6.29], [3.484, 6.55, 12.258], [1.84, 4.622, 11.634], [1.159, 8.477, 11.428], [0.985, 2.749, 5.071], [1.237, 5.369, 5.198], [7.694, 1.804, 10.281], [6.233, 7.219, 5.817], [6.572, 4.59, 5.757], [0.334, 4.105, 5.768], [0.246, 2.034, 16.518], [2.274, 9.031, 12.466], [2.298, 8.255, 22.108], [0.535, 3.322, 23.923], [4.047, 7.142, 22.395], [5.793, 5.735, 21.909], [4.051, 6.848, 20.274], [7.549, 4.543, 16.997], [7.552, 0.515, 23.86], [5.535, 5.217, 16.527], [4.043, 3.326, 23.922], [0.542, 0.513, 23.866], [4.041, 1.891, 22.397], [9.15, 7.421, 18.33], [0.547, 7.139, 22.402], [9.147, 5.939, 19.754], [7.539, 3.324, 23.919], [9.791, 3.742, 14.858], [2.244, 4.064, 19.085], [1.654, 9.6, 16.539], [0.549, 6.638, 20.244], [9.29, 4.474, 23.496], [0.73, 6.965, 11.61], [5.884, 6.027, 19.751], [2.286, 0.478, 21.912], [7.477, 8.423, 17.373], [1.675, 2.442, 14.423], [5.658, 0.582, 19.541], [2.289, 4.474, 23.497], [2.355, 0.286, 19.791], [5.791, 3.006, 22.102], [2.358, 5.994, 19.607], [4.04, 5.765, 23.863], [0.537, 1.888, 22.394], [4.054, 8.574, 23.923], [7.82, 3.148, 18.383], [3.944, 9.708, 19.317], [5.792, 4.475, 23.491], [7.547, 8.574, 23.921], [5.798, 8.258, 22.1], [1.977, 6.21, 15.624], [0.623, 1.677, 20.231], [9.29, 5.734, 21.916], [0.667, 2.781, 18.5], [9.63, 0.081, 14.811], [9.3, 9.727, 23.492], [9.301, 8.256, 22.108], [2.066, 7.14, 17.95], [6.344, 9.511, 15.953], [7.535, 7.122, 20.336], [0.552, 8.571, 23.929], [7.019, 9.677, 18.946], [3.994, 2.888, 18.302], [0.416, 8.362, 17.542], [7.543, 1.89, 22.39], [5.8, 9.724, 23.492], [6.166, 6.95, 17.848], [3.982, 1.74, 20.218], [5.795, 0.482, 21.909], [7.538, 5.767, 23.868], [7.547, 7.141, 22.396], [4.044, 0.515, 23.865], [2.288, 3.002, 22.111], [9.296, 0.481, 21.905], [2.284, 5.73, 21.913], [8.185, 7.738, 15.608], [5.954, 2.475, 18.708], [2.337, 1.586, 18.202], [9.264, 9.791, 17.337], [0.541, 5.763, 23.873], [2.299, 9.724, 23.497], [7.531, 1.472, 20.28], [9.289, 3.009, 22.103], [0.806, 9.528, 19.32], [0.221, 7.038, 16.036], [3.905, 6.26, 16.266], [9.799, 4.269, 18.791], [2.953, 7.972, 14.766], [1.065, 5.666, 13.905], [4.825, 0.708, 17.511], [5.077, 8.795, 12.621], [7.945, 9.275, 13.947], [3.717, 0.175, 15.004], [5.719, 1.385, 15.467], [9.141, 10.418, 19.718], [8.628, 5.592, 14.971], [9.327, 1.704, 18.372], [4.477, 4.224, 11.795], [4.67, 3.342, 16.399], [9.295, 0.903, 16.445], [4.732, 4.798, 18.634], [7.435, 4.649, 19.748], [1.588, 0.31, 14.055], [3.593, 8.011, 13.126], [5.753, 0.338, 11.12], [3.808, 9.114, 16.698]]}, "structure_after_r2SCAN": {"cell_angstrom": [10.5, 10.5, 29.0], "elements": "Si O Si O O O O O O Si O O Si O O O Si O O O Si O O O Si O O O O O Si O Si Si Si Si Si Si O O O O O Si Si O O O Si O O Si O Si Si O O Si O Si O O O O Si O O O O O Si O O O O Hf O O O O Hf O O Hf O Hf Hf O O O O O Hf O Hf O Hf O Hf Hf Hf O Hf O Hf O Hf O Hf O O Hf O O Hf O Hf O O O O O O Hf Hf Hf Hf O O O O Hf O O O O O O O O O Hf O O O O O O O O O O Th O Th Th Th O O O Al O O Th Al O Th", "tags": "11010110011110111000000011111010111100011100100100101001100110111001000112222112122212121111211211121212221122211211221112111221122222221111221211111111111111111111111", "positions_angstrom": [[0.392, 3.295, 14.984], [8.455, 0.212, 11.565], [9.562, 9.841, 6.359], [9.72, 4.84, 11.676], [8.583, 8.67, 5.75], [10.585, 0.675, 9.867], [1.615, 1.2, 11.902], [3.155, 3.699, 7.914], [9.185, 4.072, 5.654], [3.36, 5.285, 11.329], [1.737, 8.695, 9.999], [6.878, 0.454, 13.236], [7.894, 7.987, 9.507], [2.905, 9.26, 7.646], [4.326, 8.949, 9.856], [5.752, 3.462, 9.739], [2.936, 9.507, 9.241], [1.441, 1.63, 7.349], [7.373, 2.01, 5.833], [2.531, 6.176, 7.364], [7.741, 3.559, 6.285], [5.068, 5.57, 7.643], [2.299, 7.861, 5.423], [6.284, 1.317, 8.105], [1.506, 1.352, 10.33], [1.43, 2.82, 9.656], [9.084, 9.075, 9.552], [6.463, 5.682, 14.529], [7.552, 1.69, 16.101], [8.574, 0.166, 7.375], [5.437, 9.262, 10.983], [7.752, 3.458, 7.94], [7.032, 1.179, 11.616], [6.882, 2.558, 8.994], [5.944, 3.836, 11.322], [9.618, 10.164, 10.585], [7.122, 0.737, 6.848], [2.515, 6.272, 5.746], [0.587, 4.054, 7.369], [2.742, 0.561, 9.618], [6.358, 2.572, 12.273], [3.532, 5.636, 9.756], [2.121, 0.061, 5.445], [1.067, 1.28, 5.78], [8.43, 5.818, 11.438], [4.037, 5.784, 5.269], [10.129, 0.573, 5.446], [10.358, 9.305, 11.809], [3.575, 5.255, 8.198], [0.416, 9.106, 6.87], [7.062, 4.982, 11.496], [7.108, 8.424, 6.449], [8.48, 6.859, 12.709], [5.492, 5.781, 6.083], [1.964, 9.177, 6.32], [6.794, 8.406, 10.632], [0.792, 4.358, 16.19], [1.657, 3.068, 8.086], [7.347, 8.009, 8.009], [0.679, 5.397, 12.144], [8.478, 6.565, 9.994], [6.373, 9.893, 6.29], [3.44, 6.59, 12.226], [1.915, 4.584, 11.538], [1.219, 8.405, 11.494], [0.985, 2.749, 5.071], [1.237, 5.369, 5.198], [7.711, 1.985, 10.246], [6.233, 7.219, 5.817], [6.572, 4.59, 5.757], [0.334, 4.105, 5.768], [0.15, 1.945, 15.964], [2.2, 8.942, 12.67], [2.156, 8.397, 21.675], [0.393, 3.463, 23.49], [3.905, 7.283, 21.962], [5.651, 5.877, 21.476], [3.892, 6.954, 19.839], [7.439, 4.567, 16.673], [7.409, 0.656, 23.427], [5.447, 5.226, 16.107], [3.901, 3.467, 23.488], [0.4, 0.654, 23.433], [3.899, 2.032, 21.963], [8.988, 7.369, 17.823], [0.405, 7.28, 21.968], [8.996, 6.018, 19.34], [7.397, 3.466, 23.486], [9.434, 3.632, 14.395], [2.111, 4.17, 18.644], [1.5, 9.658, 16.134], [0.414, 6.77, 19.793], [9.147, 4.616, 23.063], [0.712, 6.906, 11.554], [5.731, 6.125, 19.323], [2.143, 0.62, 21.478], [7.27, 8.524, 17.002], [1.592, 2.743, 14.096], [5.537, 0.706, 19.187], [2.147, 4.615, 23.063], [2.174, 0.47, 19.381], [5.649, 3.148, 21.668], [2.21, 6.065, 19.197], [3.898, 5.907, 23.429], [0.395, 2.03, 21.961], [3.911, 8.715, 23.49], [7.695, 3.187, 18.085], [3.777, 9.834, 18.97], [5.65, 4.617, 23.057], [7.405, 8.716, 23.488], [5.656, 8.4, 21.666], [1.88, 6.2, 15.384], [0.488, 1.792, 19.801], [9.148, 5.876, 21.482], [0.557, 2.95, 17.936], [9.568, 0.052, 14.484], [9.158, 9.868, 23.059], [9.158, 8.398, 21.674], [1.945, 7.129, 17.444], [5.97, 9.558, 15.833], [7.388, 7.249, 19.891], [0.41, 8.713, 23.495], [6.904, 9.802, 18.601], [3.934, 2.942, 17.833], [0.25, 8.425, 17.11], [7.4, 2.032, 21.957], [5.658, 9.865, 23.058], [5.887, 7.045, 17.379], [3.81, 1.868, 19.809], [5.652, 0.623, 21.476], [7.396, 5.908, 23.435], [7.405, 7.283, 21.962], [3.902, 0.656, 23.431], [2.146, 3.144, 21.678], [9.154, 0.623, 21.472], [2.141, 5.872, 21.48], [7.998, 7.909, 15.23], [5.833, 2.603, 18.47], [2.195, 1.692, 17.738], [9.107, 9.824, 16.98], [0.399, 5.905, 23.44], [2.156, 9.866, 23.063], [7.474, 1.626, 19.858], [9.147, 3.15, 21.67], [0.684, 9.627, 18.894], [0.052, 7.202, 15.56], [3.487, 5.262, 15.837], [9.626, 4.289, 18.514], [3.259, 7.739, 14.839], [0.834, 5.5, 13.753], [4.691, 0.904, 17.231], [5.078, 8.816, 12.499], [8.176, 9.131, 13.411], [3.605, 0.248, 14.762], [5.657, 1.358, 15.006], [9.07, 10.559, 19.301], [8.667, 5.679, 14.896], [9.259, 1.79, 17.885], [4.497, 4.27, 11.843], [4.919, 3.233, 16.029], [9.152, 0.924, 16.061], [4.64, 4.851, 18.248], [7.285, 4.768, 19.374], [1.455, 0.505, 14.005], [3.661, 8.012, 13.136], [5.82, 0.322, 10.908], [3.735, 9.327, 16.569]]}, "run_times": ["melt and quench of 2 cells with the learned potential PET-MAD, 64 runs (167 atoms): 3,600 to 5,682 s each on 4 vCPUs (AMD EPYC).", "r²SCAN relaxation, 127 runs (167 atoms): 162 to 1,112 s each on 16 vCPUs (AMD EPYC, Intel Xeon).", "HSE06 single point, 4 runs (167 atoms): 688 to 862 s each on 16 vCPUs (AMD EPYC, Intel Xeon)."]}